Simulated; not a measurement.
{"formula": "Ba3CoTa2O9", "space_group": "P-3m1", "property": "magnetic ordering temperature, exchange couplings and magnons", "method": {"name": "r²SCAN+U (U = 2.3 eV on Co) fit to collinear orders' energies, with a classical Monte Carlo", "program": "The DFT code and UppASD 6.0.2", "known_error": "On oxides and fluorides with a U it was mostly too low, and came within a quarter of the measured ordering temperature for 7 of 9 in our first test but only 1 of 11 in a second, where it gave 0.1 to 2 times the measured one, and it was far too high for a ferromagnetic iodide."}, "notes": ["These values belong to the calculated collinear order, which may well not be the real one, and another order would have others.", "The couplings are from the energies of collinear orders, with the relaxed crystal held. 6 runs were made, in cells of up to 30 atoms. The k-meshes have 24 to 36 points.", "The model leaves out anisotropy, which can hold a collinear order against a small gain.", "The Curie–Weiss temperature is much rougher than an ordering temperature, and can have the wrong sign where couplings compete.", "A coupling's neighbours are the number of such pairs that an atom of its first site has, on average.", "With the same couplings, quantum spins S would have mean-field and Curie–Weiss temperatures (S + 1)/S times as large as these classical ones.", "With a U the couplings and magnons may still be too strong. Classical spins order too low, which can hide that in the temperature.", "The values leave out spin–orbit coupling.", "The remaining notes are on the crystal's structure and ground state.", "In our tests on oxides, the gap in r²SCAN with a U missed measured ones by 0.5 eV on average, and was about as often too wide as too narrow.", "r²SCAN+U can choose the wrong magnetic order, or give one to a crystal that really has none."], "caution": "Some of these results are doubtful; see the notes after them.", "structure": {"cell": {"a": 5.781, "c": 7.12}, "sites": [["Ba", "1a", 0, 0, 0], ["Ba", "2d", "1/3", "2/3", 0.3386], ["Co", "1b", 0, 0, 0.5], ["Ta", "2d", "1/3", "2/3", 0.8245], ["O", "3e", 0.5, 0, 0], ["O", "6i", 0.1724, 0.8276, 0.6763]], "relaxed_in": "r²SCAN+U (U = 2.3 eV on Co)", "starting_structure": "a calculated one from the Materials Project"}, "values": {"neel_temperature_K": null, "mean_field_temperature_K": null, "curie_weiss_temperature_K": -2.8, "model_keeps_the_order": false, "magnon_bandwidth_meV": null, "mean_spins_with_what_they_induce_μB": {"Co": 3.0}, "chief_couplings": [{"pair": "Co–Co", "distance_Å": 5.78, "neighbours": 6, "spins": "67% opposed", "J_meV": -0.07}, {"pair": "Co–Co", "distance_Å": 7.12, "neighbours": 2, "spins": "parallel", "J_meV": -0.07}, {"pair": "Co–Co", "distance_Å": 9.17, "neighbours": 12, "spins": "67% opposed", "J_meV": -0.02}]}, "ground_state": {"method": "r²SCAN+U", "program": "dft", "energy_above_hull_meV_per_atom": 0, "magnetic_order": "antiferromagnetic", "kind_of_order_is_decided_in_this_method": false}, "notes_on_the_results": {"notes": ["They are fitted to E = −Σ J e·e over pairs of unit vectors, so a positive J favours parallel spins. There are 3 couplings, out to 9.2 Å, which take in those of longer bonds. They have as many terms as there are energies, so nothing tests the fit. One of the orders lies 0.06 meV per spin below the calculated order.", "All of one atom's couplings add up to: Co +0.07 meV. In such a sum each counts as positive where it favours this order. In the model, parallel spins lie 0.39 meV per spin above this order, with the structure held.", "Cooled in UppASD, the model ends in a spiral or canted state, 0.08 meV per spin below this order. That gain is 71.2% of the cooled state's energy. In that state the Co–Co pairs at 7.12 Å that are parallel in this order have a mean cosine of −1.00, and the Co–Co pairs at 9.17 Å that are opposed in this order have a mean cosine of +0.50.", "In a classical Monte Carlo (UppASD) the cooled state orders at 0.36 K, against 0.88 K in mean field. Since that state isn't the collinear order that was calculated, neither of its temperatures is given as a value. The order's stiffness depends on distant couplings, which stand in for all longer ones, so the Monte Carlo's figure is rough.", "The remaining notes are on the crystal's structure and ground state.", "The magnetic order is undecided, since the lowest states are too close to rank with confidence.", "The gap depends on the order: in r²SCAN+U and on the same k-points, another state, with a net moment of 3.0 μB per formula unit, has a gap that is 0.31 eV narrower."]}, "run_times": {"this_property": ["r²SCAN+U single point, 4 runs (30 atoms, 24 k-points, spin-polarised): 11 to 15 s each on 16 vCPUs (AMD EPYC), summing to 56 s.", "r²SCAN+U single point, 2 runs (30 atoms, 36 k-points, spin-polarised): 29 to 30 s each on 4 vCPUs (AMD EPYC).", "UppASD, classical Heisenberg Monte Carlo temperature scan with the model's ground state (2 spins and 20 couplings per cell, supercells of some thousands of spins): 35 s on 16 vCPUs (AMD EPYC).", "Together these used 28 vCPU-minutes."]}}